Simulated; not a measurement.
{"formula": "La2Sn", "space_group": "Pnma", "property": "Bader charges", "method": {"name": "r²SCAN, with Bader's analysis of the density", "program": "our DFT code", "known_error": "In our tests on over 100 crystals, our DFT code's and VASP's mean charges of an element differed by 0.01 e in the median, and by about 0.3 e at most, in perchlorates, where our DFT code's match a calculation with all the electrons."}, "notes": ["Sites are numbered by element in the order of the structure's list, and are given only where an element's atoms differ by 0.05 e or more.", "A Bader charge is not an oxidation state: in a salt it's usually smaller, and in an alloy it also counts how the atoms share the space.", "Our own script averages the atoms' charges, and gives any maximum of the density on a bond between two like atoms of a non-metal or metalloid to those atoms.", "Electrons between the atoms, as in an electride, count as an atom's unless the density has a maximum there.", "The values leave out spin–orbit coupling."], "structure": {"cell": {"a": 7.149, "b": 5.088, "c": 10.76}, "sites": [["La", "4c", 0.0889, 0.25, 0.1988], ["La", "4c", 0.1721, 0.25, 0.5556], ["Sn", "4c", 0.1964, 0.25, 0.8741]], "relaxed_in": "r²SCAN", "starting_structure": "a calculated one from the Alexandria database"}, "values": {"mean_charges_e": {"La": 0.91, "Sn": -1.83}, "charges_of_unlike_sites_e": {"La1": 0.86, "La2": 0.96}, "mean_basin_volumes_Å3": {"La": 28.5, "Sn": 40.8}}, "ground_state": {"method": "r²SCAN", "program": "our DFT code", "energy_above_hull_meV_per_atom": 1, "magnetic_order": "none"}, "run_times": {"this_property": ["Our DFT code, r²SCAN single point with Bader charges (12 atoms, 210 k-points): 49 s on 4 vCPUs (AMD EPYC)."]}}